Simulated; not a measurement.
{"formula": "AgCrF6", "space_group": "P-1", "property": "magnetic ordering temperature, exchange couplings and magnons", "method": {"name": "r²SCAN+U (U = 1 eV on Cr) fit to collinear orders' energies, with a classical Monte Carlo", "program": "The DFT code and UppASD 6.0.2", "known_error": "On oxides and fluorides with a U it was mostly too low, and came within a quarter of the measured ordering temperature for 7 of 9 in our first test but only 1 of 11 in a second, where it gave 0.1 to 2 times the measured one, and it was far too high for a ferromagnetic iodide."}, "notes": ["In a ferrimagnet the Curie–Weiss temperature describes only the susceptibility far above the transition, and says little about the transition itself.", "The Curie–Weiss temperature is much rougher than an ordering temperature, and can have the wrong sign where couplings compete.", "A coupling's neighbours are the number of such pairs that an atom of its first site has, on average.", "With a U the couplings and magnons may still be too strong. Classical spins order too low, which can hide that in the temperature.", "The remaining notes are on the crystal's structure and ground state.", "r²SCAN+U can choose the wrong magnetic order, or give one to a crystal that really has none.", "With a U, an order of the d orbitals can distort a crystal far more than it really does."], "caution": "Some of these results are doubtful; see the notes after them.", "values": {"curie_temperature_K": 146, "mean_field_temperature_K": 241, "curie_weiss_temperature_K": -202, "model_keeps_the_order": true, "magnon_bandwidth_meV": 123, "spin_wave_stiffness_meV_Å2": 389, "exchange_stiffness_pJ_per_m": 1.5, "mean_spins_with_what_they_induce_μB": {"Ag": 1.0, "Cr": 2.0}, "chief_couplings": [{"pair": "Ag–Cr", "distance_Å": 3.6, "neighbours": 2, "spins": "opposed", "J_meV": -17.2}, {"pair": "Ag–Cr", "distance_Å": 3.69, "neighbours": 2, "spins": "opposed", "J_meV": -13.4}, {"pair": "Ag–Cr", "distance_Å": 3.95, "neighbours": 2, "spins": "opposed", "J_meV": -1.5}, {"pair": "Ag–Ag", "distance_Å": 4.9, "neighbours": 2, "spins": "parallel", "J_meV": -1.4}, {"pair": "Ag–Ag", "distance_Å": 5.1, "neighbours": 2, "spins": "parallel", "J_meV": 0.46}, {"pair": "Ag–Ag", "distance_Å": 5.4, "neighbours": 2, "spins": "parallel", "J_meV": -1.2}]}, "structure": {"cell": {"a": 4.902, "b": 5.03, "c": 5.399, "alpha": 113.91, "beta": 91.47, "gamma": 118.26}, "sites": [["Ag", "1a", 0, 0, 0], ["Cr", "1f", 0.5, 0, 0.5], ["F", "2i", 0.1423, 0.5944, 0.287], ["F", "2i", 0.2708, 0.1432, 0.7192], ["F", "2i", 0.4288, 0.1643, 0.2654]], "relaxed_in": "r²SCAN+U (U = 1 eV on Cr)", "starting_structure": "a guess, made by putting other elements into a structure that a learned potential had relaxed, and scaling its cell"}, "ground_state": {"method": "r²SCAN+U", "program": "dft", "energy_above_hull_meV_per_atom": 0, "magnetic_order": "ferrimagnetic"}, "notes_on_the_results": {"notes": ["Those differ slightly, which adds to the error of any difference between the runs, and can by itself fail a check.", "The couplings are from the energies of collinear orders, with the relaxed crystal held. 21 runs were made, in cells of up to 64 atoms, of which 1 is left out, for moments that changed their sizes or directions. The k-meshes have 27 to 54 points.", "They are fitted to E = −Σ J e·e over pairs of unit vectors, so a positive J favours parallel spins. There are 16 couplings, out to 6.2 Å, which take in those of longer bonds. Of the couplings, 10 are too small to tell from none, and taken as none. The fit misses the energies by 0.44 meV per spin, where those energies span 64 meV per spin. With only 7 of the couplings it misses by 0.77, so the others may be standing in for something else, and the results are rough. Divalent silver is like divalent copper, for which KCuF₃ came out over four times too warm, and it has hardly been tested here.", "All of one atom's couplings add up to: Ag +60.1, Cr +64.3 meV. In such a sum each counts as positive where it favours this order. In the model, parallel spins lie 64 meV per spin above this order, with the structure held.", "In the model this order is stable against every small turn, so no spiral, canting or other order lies lower.", "The magnons are from linear spin-wave theory without anisotropy. Their stiffness is the geometric mean of three principal values that run from 110 to 850 meV Å².", "With the same couplings, quantum spins that all had one S would have mean-field and Curie–Weiss temperatures (S + 1)/S times as large as these classical ones. But the model's moments differ in size, and if the real spins do too, no such factor holds.", "The remaining notes are on the crystal's structure and ground state.", "The crystal's relaxation began in space group R-3 with 8 atoms in the primitive cell, and didn't keep that symmetry.", "The crystal has moments on Ag, which has no U, and in our tests on such compounds the gap in r²SCAN+U was typically a third of HSE06's."]}, "run_times": {"this_property": ["r²SCAN+U single point, 20 runs (spin-polarised): from 19 s (32 atoms, 54 k-points) to 74 s (64 atoms, 3×3×3 k-mesh) on 16 vCPUs (AMD EPYC), summing to 14 min.", "r²SCAN+U single point (64 atoms, 3×3×3 k-mesh, spin-polarised): 2.4 min on 16 vCPUs (AMD EPYC).", "UppASD, classical Heisenberg Monte Carlo temperature scan with the model's ground state and spin waves (8 spins and 36 couplings per cell, supercells of some thousands of spins): 22 s on 16 vCPUs (AMD EPYC).", "Together these used 4.4 vCPU-hours."]}}